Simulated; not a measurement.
{"formula": "CaPd", "space_group": "Pm-3m", "property": "Bader charges", "method": {"name": "r²SCAN, with Bader's analysis of the density", "program": "our DFT code", "known_error": "In our tests on over 100 crystals, our DFT code's and VASP's mean charges of an element differed by 0.01 e in the median, and by about 0.3 e at most, in perchlorates, where our DFT code's match a calculation with all the electrons."}, "notes": ["A Bader charge is not an oxidation state: in a salt it's usually smaller, and in an alloy it also counts how the atoms share the space.", "Our own script averages the atoms' charges, and gives any maximum of the density on a bond between two like atoms of a non-metal or metalloid to those atoms.", "Electrons between the atoms, as in an electride, count as an atom's unless the density has a maximum there.", "The remaining notes are on the crystal's structure and ground state.", "A real form can lie above another if it is made at high pressure or temperature. DFT can also misrank two forms, as r²SCAN puts rutile above anatase, and hcp Co above bcc."], "values": {"mean_charges_e": {"Ca": 1.34, "Pd": -1.34}, "mean_basin_volumes_Å3": {"Ca": 13.5, "Pd": 29.5}}, "structure": {"cell": {"a": 3.504}, "sites": [["Ca", "1a", 0, 0, 0], ["Pd", "1b", 0.5, 0.5, 0.5]], "relaxed_in": "r²SCAN", "starting_structure": "a calculated one from the Materials Project"}, "ground_state": {"method": "r²SCAN", "program": "our DFT code", "energy_above_hull_meV_per_atom": 11, "magnetic_order": "none"}, "notes_on_the_results": {"notes": ["The remaining notes are on the crystal's structure and ground state.", "The crystal lies 11 meV per atom above another structure of this formula, one built by analogy with a form of EuPd, in space group Cmcm."]}, "run_times": {"this_property": ["Our DFT code, r²SCAN single point with Bader charges (2 atoms, 5,324 k-points): 5 s on 4 vCPUs (AMD EPYC)."]}}